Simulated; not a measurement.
{"formula": "Tl2PbTcCl8", "space_group": "P-1", "property": "relaxed structure and formation energy", "method": {"name": "r²SCAN+rVV10", "program": "dft"}, "notes": ["DFT took every step of the relaxation. No distortion of lower symmetry was looked for, except any that an order of spins or orbitals brings, so the crystal may be unstable against one.", "The values with spin–orbit coupling rest on a further run, with no atom moved and the spins started along c. All the others leave it out. In our tests on four compounds of Pb, formation energies lay 0.12 eV per atom below measured enthalpies on average without the coupling, and 0.03 below with it.", "The hull is built from a list of measured and predicted phases of these elements, in the same method. Most of those were relaxed by a learned potential and then loosely by DFT, which in a few left the potential's cell as it was.", "In our tests the cohesive energies of 22 transition metals missed by 0.4 eV per atom on average, and a compound carries its elements' errors in proportion.", "Without spin–orbit coupling, which lowers free atoms of Tl, Pb, Bi and Po, the cohesive energy is too high.", "The density takes Tc's mass number as 98.", "A label such as Cl1 counts that element's sites, in the structure's order.", "The formation energy is relative to hcp Tl, fcc Pb, hcp Tc and Cl₂ molecules.", "Our list of phases has no other structure of this formula, so none was compared.", "Technetium has no stable isotope, so this crystal is radioactive.", "Its gap is called direct or indirect in the zone of the magnetic cell, which is twice as large as the crystal's primitive cell and folds its bands.", "Without a U, the gap in r²SCAN+rVV10 of a compound with moments on an open d shell can be several times too narrow.", "r²SCAN+rVV10 can choose the wrong magnetic order, or give one to a crystal that really has none."], "caution": "Some of these results are doubtful; see the notes after them.", "structure": {"cell": {"a": 6.401, "b": 6.705, "c": 8.227, "alpha": 78.41, "beta": 75.88, "gamma": 87.32}, "sites": [["Tl", "2i", 0.4297, 0.4816, 0.2872], ["Pb", "1a", 0, 0, 0], ["Tc", "1b", 0, 0, 0.5], ["Cl", "2i", 0.1047, 0.6682, 0.593], ["Cl", "2i", 0.2411, 0.1227, 0.6377], ["Cl", "2i", 0.2745, 0.0353, 0.2415], ["Cl", "2i", 0.2347, 0.6383, 0.0024]], "relaxed_in": "r²SCAN+rVV10", "before_relaxation": {"source": "a calculated one from the Alexandria database", "space_group": "P-1", "cell": {"a": 6.671, "b": 7.187, "c": 8.357, "alpha": 89.45, "beta": 89.33, "gamma": 88.56}, "sites": [["Tl", "2i", 0.4975, 0.4987, 0.2637], ["Pb", "1a", 0, 0, 0], ["Tc", "1b", 0, 0, 0.5], ["Cl", "2i", 0.1685, 0.7099, 0.503], ["Cl", "2i", 0.2195, 0.1114, 0.7015], ["Cl", "2i", 0.2215, 0.1083, 0.2926], ["Cl", "2i", 0.2581, 0.6794, 0.0002]]}}, "values": {"formation_energy_eV_per_atom": -1.19, "energy_above_hull_meV_per_atom": 103, "cohesive_energy_eV_per_atom": 3.27, "band_gap_eV": 1.54, "gap_is_direct": false, "least_direct_gap_eV": 1.55, "density_g_per_cm3": 4.94, "volume_Å3_per_atom": 27.95, "magnetic_order": "antiferromagnetic", "kind_of_order_is_decided_in_this_method": true, "net_moment_μB_per_formula_unit": 0.0, "formation_energy_with_spin_orbit_eV_per_atom": -1.135, "band_gap_with_spin_orbit_eV": 1.5, "dimensions_of_bonding": 3, "is_polar": false, "nearest_neighbours_Å": {"Tc–Cl": 2.33, "Pb–Cl": 2.79, "Tl–Cl": 2.91}, "neighbours": {"Tl": "7 Cl at 2.91 to 3.46 Å [2 more Cl at 3.70 to 3.77 Å]", "Pb": "6 Cl (2 at 2.79, 2 at 2.97 and 2 at 3.00 Å)", "Tc": "6 Cl (2 at 2.33, 2 at 2.38 and 2 at 2.39 Å) [TcCl₆ octahedron]", "Cl1": "1 Tc at 2.33 Å and 3 Tl (1 at 3.27, 1 at 3.41 and 1 at 3.46 Å)", "Cl2 and Cl3": "1 Tc at 2.38 to 2.39 Å, 1 Pb at 2.97 to 3.00 Å and 1 Tl at 3.32 to 3.37 Å", "Cl4": "1 Pb at 2.79 Å and 2 Tl at 2.91 and 3.01 Å"}, "shortest_distances_of_other_pairs_Å": {"Tl–Tl": 3.88}, "lowest_mixture_of_other_formulas": [{"formula": "Tl2TcCl6", "space_group": "Fm-3m", "share_of_atoms": 0.75, "formation_energy_eV_per_atom": -1.236, "structure_is_from": "Alexandria"}, {"formula": "PbCl2", "space_group": "Pnma", "share_of_atoms": 0.25, "formation_energy_eV_per_atom": -1.464, "structure_is_from": "the Materials Project"}], "energy_above_that_mixture_meV_per_atom": 103}, "notes_on_the_results": {"notes": ["The crystal's relaxation moved far from the starting structure.", "Through its 7 Cl, Tl shares a face with 1 Tc, edges with 3 Tl, and corners with 2 Tl, 4 Pb and 2 Tc. Through its 6 Cl, Pb shares edges with 2 Tc, and corners with 8 Tl. Through its 6 Cl, Tc shares faces with 2 Tl, edges with 2 Pb, and corners with 4 Tl."], "on_the_method": {"known_error": "On compounds with a large volume per atom in our tests, it missed measured formation enthalpies by 0.06 eV per atom and volumes by 1.7% on average. Its competing phases and elements may have used any of our builds. Put on one zero, their energies agreed within 0.13 meV per atom in nine of ten, but about one magnetic run in fifty ended in another state."}}, "run_times": {"relaxation_and_ground_state": ["The learned potential PET-MAD, first guess at the structure, which DFT may not use (12 atoms): 18 s on 4 vCPUs (AMD EPYC).", "r²SCAN+rVV10 single point, 32 runs (spin-polarised): from 4 s (12 atoms, 32 k-points, light settings) to 26 s (24 atoms, 36 k-points, light settings) on 16 vCPUs, summing to 5.8 min.", "r²SCAN+rVV10 single point, 2 runs (12 atoms, 32 k-points, light settings): 11 to 18 s each on 4 vCPUs (Intel Xeon).", "r²SCAN+rVV10 relaxation, 10 runs (spin-polarised): from 11 s (12 atoms, 120 k-points, 2 steps) to 49 s (24 atoms, 60 k-points, 4 steps) on 16 vCPUs, summing to 4.8 min.", "r²SCAN+rVV10 single point with band energies, 3 runs (24 atoms, spin-polarised): from 70 s (18 k-points, bands at 12 k-points) to 2.1 min (60 k-points, bands at 75 k-points) on 16 vCPUs (Intel Xeon), summing to 4.9 min.", "r²SCAN+rVV10+SOC single point with band energies (24 atoms, 18 k-points, bands at 12 k-points): 1.8 min on 16 vCPUs (Intel Xeon).", "Together these used 4.7 vCPU-hours."]}}